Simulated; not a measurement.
{"material": "amorphous In₈₅Mg₁₅ oxide", "nominal_atomic_percent": {"In": 35.05, "Mg": 6.19, "O": 58.76}, "how_its_cells_were_made": "The learned potential PET-MAD-S 1.6 cooled 6 melts of about 97 atoms (starting temperature 2900 to 3300 K) at 72 to 580 K/ps, with its pressure corrected to DFT's, to 45% of their starting temperature, and then to 300 K in a few ps. VASP, in r²SCAN+rVV10 without spin, then relaxed each glass's atoms and volume at 0 K. Springs kept the hot anions from pairing. So fast a quench leaves more disorder than a real glass has, and the composition may really crystallise or unmix.", "cells": 6, "density": {"method": "The volume that VASP's r²SCAN+rVV10 gave after the learned potential's quench.", "known_error": "It was 4% from the measured density (root mean square) in 45 oxide glasses and dense films.", "g_per_cm3": 6.42}, "thermal_conductivity": {"method": "Calculated by the harmonic theory of Allen and Feldman, in r²SCAN+rVV10 without spin, by our plane-wave PAW DFT code. That relaxed each cell's atoms again at its volume, to 0.003 eV/Å, and found its force constants by perturbation theory, at 500 eV and Γ. They were interpolated to 4×4×4 wavevectors, with the long-ranged forces of the Born charges. A mode's diffusivity sums its couplings to the others by the heat flux, and we gave that sum's delta function a Gaussian's standard deviation of 1.1 meV, which is four spacings of the lower half of the modes. The modes have Bose–Einstein statistics, and the structure is frozen at every temperature. Anharmonicity, the long free paths of sound waves, any electrons' heat and a film's interfaces are left out.", "known_error": "It usually reads low, and it failed its check on films. For about 55 bulk oxide glasses at room temperature, it gave a median 0.8 of the measured value, and 0.65 to 1.1 for eight in ten. About a quarter of those were measured as diffusivities, which we multiplied by our own heat capacities. For 19 oxide and nitride films the median was 0.8 too, but that range was 0.5 to 1.6, and it predicted the changes between one laboratory's films no better than assuming none. In–Zn and In–Ga–Zn oxides read 0.45 to 0.75, and no oxide of Hf or Zr could be checked. Other temperatures are nearly unchecked, and the cold values can be much lower still, as Si₃N₄'s was at 100 K.", "numerical_tests": "In tests on three to fourteen oxide cells each, other k-points, a higher cutoff or HSE06 moved the value at 300 K by under 2%. Twice the atoms moved Al₂O₃'s by 2%, and SiO₂'s by −1 ± 8%. VASP's force constants, with our own sum, agreed within 3% in two cells.", "at_300_k_w_per_m_k": 0.766, "its_standard_error_over_the_cells": 0.01, "by_cell_at_300_k_w_per_m_k": {"1": 0.778, "2": 0.732, "3": 0.772, "4": 0.799, "5": 0.768, "6": 0.749}, "thermal_diffusivity_at_300_k_mm2_per_s": 0.309, "by_temperature_w_per_m_k": {"100 K": 0.421, "150 K": 0.558, "200 K": 0.655, "250 K": 0.721, "300 K": 0.766, "400 K": 0.821, "500 K": 0.85, "600 K": 0.867}}, "minimum_thermal_conductivity": {"method": "Cahill and Pohl's formula, for comparison, with the speeds of sound from Voigt's averages of VASP's r²SCAN+rVV10 elastic constants. For those a learned potential proposed how the ions follow a strain.", "known_error": "For about 75 oxides and nitrides, the value at 300 K was a median 1.0 times the measured one, and 0.7 to 1.6 for eight in ten. Such cells' Young's moduli average about a fifth under the measured ones, so the speeds are probably a tenth low.", "longitudinal_and_transverse_speeds_km_per_s": [4.98, 2.55], "at_300_k_w_per_m_k": 0.9, "at_high_temperature_w_per_m_k": 1.0}, "thermodynamics": {"method": "Our harmonic sums over the same r²SCAN+rVV10 modes of our DFT code, at constant volume.", "known_error": "They weren't checked against measurements. They leave out anharmonicity, expansion, the glass transition and the configurational entropy.", "heat_capacity_j_per_g_k": {"100 K": 0.17, "150 K": 0.251, "200 K": 0.312, "250 K": 0.355, "300 K": 0.386, "400 K": 0.424, "500 K": 0.445, "600 K": 0.457}, "vibrational_entropy_at_300_k_j_per_k_and_mole_of_atoms": 21.8, "zero_point_energy_mev_per_atom": 61.1}, "vibrations": {"method": "Our sums over the same harmonic r²SCAN+rVV10 modes and Allen–Feldman diffusivities of our DFT code, with the cells pooled. A participation ratio is 1 where all atoms share a mode's energy equally.", "known_error": "They weren't checked against measurements. In four cells of various glasses, VASP's wavenumbers agreed within about 5 cm⁻¹ (root mean square). So small a cell describes the lowest band poorly, and overstates a localised mode's participation ratio.", "columns": ["per cent of the modes", "their mean diffusivity in mm²/s", "per cent of the conductivity at 300 K", "their mean participation ratio at Γ", "per cent of the infrared intensity at Γ, by the Born charges of every cell"], "by_wavenumber_per_cm": {"0 to 50": [1.8, 0.88, 6.5, 0.18, 0.3], "50 to 100": [9.3, 0.468, 17.5, 0.26, 1.2], "100 to 150": [12.1, 0.397, 19.0, 0.3, 2.2], "150 to 200": [9.5, 0.351, 12.9, 0.34, 3.9], "200 to 250": [7.9, 0.237, 7.0, 0.35, 6.1], "250 to 300": [7.0, 0.185, 4.6, 0.31, 9.1], "300 to 350": [7.9, 0.221, 5.8, 0.29, 12.5], "350 to 400": [7.4, 0.258, 6.0, 0.3, 15.3], "400 to 450": [7.2, 0.286, 6.0, 0.3, 16.3], "450 to 500": [7.2, 0.275, 5.3, 0.29, 13.0], "500 to 550": [7.1, 0.238, 4.2, 0.28, 8.9], "550 to 600": [6.5, 0.202, 3.0, 0.23, 5.4], "600 to 650": [4.9, 0.154, 1.6, 0.16, 3.3], "650 to 700": [3.3, 0.088, 0.5, 0.09, 1.9], "700 to 750": [0.7, 0.028, 0.0, 0.03, 0.5], "750 to 800": [0.1, 0.016, 0.0, 0.02, 0.1]}}, "dielectric_response": {"method": "Perturbation theory in r²SCAN+rVV10 by our DFT code, on a shifted 2×2×2 mesh, with the ions' part from the harmonic modes at Γ. One soft mode can dominate that part in a cell, so these are medians over every cell.", "known_error": "These weren't themselves checked against measurements. In 356 oxide cells both constants were a median 2% above those of a method in VASP, whose static constant erred by about 25% against measured oxides. That one was 1.6 to 1.8 times too high for five of nine films with much La or Zr, and only 0.4 to 0.6 of the four highest measured constants, those of Nb₂O₅, SrTa₂O₆, LaLuO₃ and a bismuth borate.", "electronic_dielectric_constant": 4.33, "static_dielectric_constant": 14.6, "mean_born_charges_e": {"In": 3.2, "Mg": 2.07, "O": -2.13}}, "notes_on_the_results": {"remarks": ["2 of the 6 melts showed Bragg peaks at first, and ended amorphous only when cooled again, faster."]}, "run_times": ["r²SCAN+rVV10 relaxation, perturbation theory with a field and Allen–Feldman sums in our DFT code, 6 runs (97 atoms): 519 to 670 s each on 16 vCPUs (AMD EPYC)."]}